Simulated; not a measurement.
{"series": "Knocking Ga, kicked with one shared ligand, off bare amorphous InGaZnO₄, along the normal, after a modification (7 in the cell, or 6.0 per nm²)", "what_changes": "the modifier, and with it the site", "about": "These values are gathered from the members' own records, and the series may have further members that aren't given here. A pair of members is compared in the methods that have both. The methods disagree on it if two put it in opposite orders, each by more than any stated margin, and it's otherwise too close to tell if one is within that margin. Signs are counted likewise. A percentage is null where the mean size is within the margin. Agreement between methods doesn't show that they're right.", "quantities": [{"quantity": "the least kick that takes it off, in eV", "methods_and_checks": ["Molecular dynamics in r²SCAN in VASP, on few k-points, with each threshold found to within 3%. Where surfaces are compared, each has one site, chosen for its few bonds to the host, and beside a foreign atom if any is. It needn't be the easiest site. A group's atoms all get the same velocity, and the threshold for a recoil of just one of them could be quite different. A sample was searched again in other functionals. Three thresholds in r²SCAN were checked against electron-beam damage. A threshold's largest part is the energy to free an atom, which was checked by 24 elements' cohesive energies, without zero-point or spin–orbit terms. In r²SCAN those are a mean of 0.36 eV (6%) off, and the differences between elements 0.51 eV (25%), of which 94% have the right sign. The three thresholds meet the marks that were set beforehand, and those differences miss theirs, of 20%. Neither check has a surface of this sort, so it's unchecked."], "members": [{"member": "added HCl: GaCl from atom 78, with 5 bonds to O and Zn", "note": "GaCl₂(OH) leaves. Its own record lists doubts.", "r²SCAN": 13.9}, {"member": "added HF: GaF from atom 93, with 5 bonds to F, O and Zn", "note": "GaF₂(OH) leaves. Its own record lists doubts.", "r²SCAN": 20.8}]}, {"quantity": "the frozen removal energy, in eV", "methods_and_checks": ["In VASP, on few k-points. The energy to take the kicked atoms far away with every atom frozen, theirs and the slab's, as single points on the r²SCAN structure. The slab and the free atoms are each neutral, and each the lowest that a few starting spins led to. The other methods start from r²SCAN's electronic states, and only rVV10 has long-range dispersion. Nothing relaxes, so it's more than a desorption energy. It can't be measured."], "members": [{"member": "added HCl: GaCl from atom 78, with 5 bonds to O and Zn", "note": "Its own record lists doubts.", "r²SCAN": 9.99, "r²SCAN+rVV10": 10.42, "PBEsol": 9.58, "RPBE": 7.4, "HSE06": 10.0}, {"member": "added HF: GaF from atom 93, with 5 bonds to F, O and Zn", "note": "Its own record lists doubts.", "r²SCAN": 9.78, "r²SCAN+rVV10": 10.12, "PBEsol": 9.36, "RPBE": 7.44, "HSE06": 9.67}], "agreement": {"margin": 0.1, "all methods": {"on_each_member's_sign": {"agree": 2, "disagree": 0}, "on_each_pair's_order": {"agree": 0, "disagree": 0, "too_close_to_tell": 1}}, "r²SCAN+rVV10 against r²SCAN": {"on_each_member's_sign": {"agree": 2, "disagree": 0}, "on_each_pair's_order": {"agree": 1, "disagree": 0}, "mean_difference": 0.385, "mean_absolute_difference_as_percent_of_the_mean_size": 3.9, "mean_absolute_difference_in_changes_between_members_as_percent_of_their_mean_size": 42.9}, "PBEsol against r²SCAN": {"on_each_member's_sign": {"agree": 2, "disagree": 0}, "on_each_pair's_order": {"agree": 1, "disagree": 0}, "mean_difference": -0.415, "mean_absolute_difference_as_percent_of_the_mean_size": 4.2, "mean_absolute_difference_in_changes_between_members_as_percent_of_their_mean_size": 4.8}, "RPBE against r²SCAN": {"on_each_member's_sign": {"agree": 2, "disagree": 0}, "on_each_pair's_order": {"agree": 0, "disagree": 0, "too_close_to_tell": 1}, "mean_difference": -2.46, "mean_absolute_difference_as_percent_of_the_mean_size": 24.9, "mean_absolute_difference_in_changes_between_members_as_percent_of_their_mean_size": 119.0}, "HSE06 against r²SCAN": {"on_each_member's_sign": {"agree": 2, "disagree": 0}, "on_each_pair's_order": {"agree": 1, "disagree": 0}, "mean_difference": -0.05, "mean_absolute_difference_as_percent_of_the_mean_size": 0.6, "mean_absolute_difference_in_changes_between_members_as_percent_of_their_mean_size": 57.1}}}]}